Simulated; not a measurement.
{"formula": "LaZrSbO6", "space_group": "P-31c", "property": "relaxed structure and formation energy", "method": {"name": "r²SCAN", "program": "dft", "known_error": "On oxides and halides in our tests, it missed measured formation enthalpies by 0.07 eV per atom and volumes by 1% on average. Its competing phases and elements may have used any of our builds. Put on one zero, their energies agreed within 0.13 meV per atom in nine of ten, but about one magnetic run in fifty ended in another state."}, "notes": ["A learned potential took the relaxation's first steps, and DFT finished it. No distortion of lower symmetry was looked for, except any that an order of spins or orbitals brings, so the crystal may be unstable against one.", "The values with spin–orbit coupling rest on a further run, with no atom moved. All the others leave it out.", "The hull is built from a list of measured and predicted phases of these elements, in the same method. Most of those were relaxed by a learned potential and then loosely by DFT, which in a few left the potential's cell as it was.", "In our tests the cohesive energies of 22 transition metals missed by 0.4 eV per atom on average, and a compound carries its elements' errors in proportion.", "Our list of phases has no other structure of this formula, so none was compared.", "The gap in r²SCAN is typically 20 to 30% too narrow, by our tests."], "values": {"formation_energy_eV_per_atom": -2.919, "energy_above_hull_meV_per_atom": 48, "cohesive_energy_eV_per_atom": 6.17, "band_gap_eV": 4.3, "gap_is_direct": false, "least_direct_gap_eV": 4.39, "density_g_per_cm3": 5.69, "volume_Å3_per_atom": 14.52, "magnetic_order": "none", "formation_energy_with_spin_orbit_eV_per_atom": -2.915, "band_gap_with_spin_orbit_eV": 4.3, "least_direct_gap_with_spin_orbit_eV": 4.38, "dimensions_of_bonding": 3, "is_polar": false, "nearest_neighbours_Å": {"Sb–O": 1.99, "Zr–O": 2.1, "La–O": 2.47}, "neighbours": {"La": "6 O at 2.47 Å [LaO₆ octahedron]", "Zr": "6 O at 2.10 Å [ZrO₆ octahedron, angles 78 to 95°]", "Sb": "6 O at 1.99 Å [SbO₆ octahedron, angles 83 to 93°]", "O": "1 Sb at 1.99 Å, 1 Zr at 2.10 Å (Sb–O–Zr 100°) and 1 La at 2.47 Å"}, "shortest_distances_of_other_pairs_Å": {"Zr–Sb": 3.13}, "lowest_mixture_of_other_formulas": [{"formula": "LaSbO4", "space_group": "P2_1/c", "share_of_atoms": 0.667, "formation_energy_eV_per_atom": -2.58, "structure_is_from": "the Materials Project"}, {"formula": "ZrO2", "space_group": "P2_1/c", "share_of_atoms": 0.333, "formation_energy_eV_per_atom": -3.742, "structure_is_from": "the Materials Project"}], "energy_above_that_mixture_meV_per_atom": 48}, "structure": {"cell": {"a": 5.422, "c": 10.268}, "sites": [["La", "2b", 0, 0, 0], ["Zr", "2c", "1/3", "2/3", 0.25], ["Sb", "2d", "2/3", "1/3", 0.25], ["O", "12i", 0.0158, 0.3753, 0.6422]], "relaxed_in": "r²SCAN", "before_relaxation": {"source": "a calculated one from the Alexandria database", "space_group": "P-31c", "cell": {"a": 5.478, "c": 10.31}, "sites": [["La", "2b", 0, 0, 0], ["Zr", "2c", "1/3", "2/3", 0.25], ["Sb", "2d", "2/3", "1/3", 0.25], ["O", "12i", 0.0155, 0.3732, 0.6413]]}}, "notes_on_the_results": {"notes": ["Through its 6 O, La shares corners with 6 Zr and 6 Sb. Through its 6 O, Zr shares edges with 3 Sb, and corners with 6 La. Through its 6 O, Sb shares edges with 3 Zr, and corners with 6 La.", "The formation energy is relative to double hcp La, ω-Zr (lower in r²SCAN than its usual form), rhombohedral Sb and O₂ molecules.", "No moments survive from a start with parallel spins.", "The band gap is indirect, from M to Γ. The least direct gap lies at Γ."]}, "run_times": {"relaxation_and_ground_state": ["The learned potential PET-MAD, first guess at the structure, which DFT may not use (18 atoms): 19 s on 4 vCPUs (AMD EPYC).", "r²SCAN single point, 3 runs (18 atoms): from 11 s (32 k-points) to 19 s (196 k-points) on 4 vCPUs (AMD EPYC), summing to 43 s.", "r²SCAN relaxation (18 atoms, 48 k-points, 5 steps): 16 s on 4 vCPUs (AMD EPYC).", "r²SCAN single point with band energies, 2 runs (18 atoms, 48 k-points): 10 s (bands at 9 k-points) and 14 s (bands at 36 k-points) on 4 vCPUs (AMD EPYC).", "r²SCAN+SOC single point with band energies (18 atoms, 32 k-points, bands at 9 k-points): 10 s on 16 vCPUs (AMD EPYC).", "Together these used 9.5 vCPU-minutes."]}}